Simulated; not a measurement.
{"property": "binding of a point defect to a dislocation", "host": "ZnO", "host_structure": "wurtzite", "dislocation": "threading edge (a-type) dislocation", "burgers_vector": "1/3⟨11-20⟩, 3.24 Å long", "line": "[0001]", "glide_plane": "{1-100}", "form": "8 ring (rings as seen along the line)", "defect": "In in place of Zn", "series": ["Substitutes for Zn, and its vacancy, at the threading edge (a-type) dislocation (8 ring) in ZnO, by defect", "In in place of Zn at the dislocations of ZnO, by dislocation"], "definition": "The defect's energy in the perfect crystal less that at its best place found at the core, each over the same cell without it, so that a positive value means attraction. The defect is defined by the atoms added and removed, and may take any shape. The main value has the Fermi level at the middle of each method's own gap, and on each side the charge that HSE06 makes stable there, among those found. The cores' own bands keep their filling.", "cell": "A periodic cell of 680 atoms, 10.4 Å long along the line, has two straight dislocations of opposite sign. Each lies 18 Å from the nearest other, and the cell was strained to cancel its mean stress, except along the line. One dislocation takes the defect.", "method": "Plane-wave PAW DFT in our DFT code, at 0 K, with no vibrations or spin–orbit coupling. Every run has a cutoff of 330 eV (the middle of its fade, and below the program's default for many elements) and Gaussian smearing of 0.01 eV. r²SCAN relaxed the structures, at its own lattice. The values in HSE06 and a dielectric-dependent r²SCAN hybrid (23.0% exact exchange, which is 1/ε∞ in r²SCAN) are single points on those. Each supercell's energy follows our DFT code's search for lower electronic states, magnetic ones included. The reference is a perfect supercell of 672 atoms with the same length along the line. Forces are under 0.02 eV/Å, at the k-point (¼, ¼, ¼). Charged cells have Kumagai and Oba's correction, with r²SCAN's static permittivity (a mean of 9.1), and the two cells are aligned by the potential at the atoms farthest from the cores. A charge counts only where our own test finds its carriers bound to the defect, and not spread through the cell or along a core. A carrier that only a hybrid's own relaxation would trap is missed.", "search": "At the core the learned potential PET-MAD made 62 relaxations, from unlike sites and from random leaps. At each charge of the main search another learned potential relaxed 42 starts. DFT relaxed 12 structures: the lowest of those and some sites picked for their strain or bonding, and at other charges its own lowest and some with a bond opened. The perfect crystal was searched likewise, with 3 in DFT.", "known_errors": "This kind of calculation missed its small check against measurements. In Si, r²SCAN binds neutral O 44% and neutral B 90% more strongly than measured, and neutral Au 53% more weakly, though measurements average over sites. A weaker check of sites, mostly against images of nitride alloys, passed with 9 of 10: in eight cases in GaN, AlN and diamond (four from one experiment) r²SCAN puts the solute on the observed side of the core, as its size alone would, and in GaN it picks the dislocation that gathers more Al, but not the one that gathers more Mg. Binding energies in other hosts, and the charge levels, are unchecked. In 15 repeats, a cell with 1.8 times the atoms changed r²SCAN's binding by 0.025 eV (3%) on average, and by up to 0.08 eV (20%) for a charged dopant in GaAs. In 5, a longer line changed it by 0.016 eV (1%) on average. In 29 random cases, two searches from different seeds, one twice as wide and neither with exchanges of atoms, gave main values within 0.05 eV in 25. For a vacancy and an interstitial in SiC they differed by 0.6 and 0.7 eV (19 and 66%). In 6 cases the energy at some charge differed by over 0.1 eV, so the other charges and the levels are less sure. On 67 bindings in 14 semiconductors, r²SCAN in VASP differed by 0.024 eV (2%) on average, and at most by 0.18 eV (43%), for Cu in InP. That leaves out five in which VASP ended in another spin state, and those in which it gave no value. In 58 tests of r²SCAN, PBEsol and RPBE on small cells, these settings gave forces within 0.5% of those at 600 eV with the default cores.", "charge": {"at_the_core": 1, "in_the_perfect_crystal": 1}, "binding_energy_eV": {"r²SCAN": 0.9, "HSE06": 0.89, "dielectric-dependent r²SCAN hybrid": 0.93}, "agreement": "All find attraction. They span 0.04 eV, or 4% of their mean size.", "by_charge": {"+1": {"r²SCAN at the core": "5 O at 2.15–2.22 Å, 0.0 μB", "r²SCAN in the perfect crystal": "4 O at 2.06–2.07 Å, 0.0 μB", "binding_eV": {"r²SCAN": 0.9, "HSE06": 0.89}}, "0": {"r²SCAN at the core": "leaves electrons in a band", "r²SCAN in the perfect crystal": "leaves electrons in a band"}, "−1": {"r²SCAN at the core": "leaves electrons in a band", "r²SCAN in the perfect crystal": "leaves electrons in a band"}}, "charge_levels": {"about": "Transitions between the charges that count, in eV above the perfect crystal's valence edge, so with no shallow, hydrogen-like ones. HSE06 has only the charges that r²SCAN makes stable, or nearly so, in or near its gap, at the core or in the crystal. The core's are given only within the window in which the clean core stays neutral, as judged by the clean array's bands and by opening or forming a bond to trap two carriers, with like trials of one.", "r²SCAN": {"crystal's_gap": 1.26, "in_the_perfect_crystal": "none found", "window": [0.18, 1.19], "at_the_core": "none found", "binding_eV_with_the_Fermi_level_at_the_window's_ends": [0.9, 0.9]}, "HSE06": {"crystal's_gap": 2.54, "in_the_perfect_crystal": "none found", "window": [0.21, 2.45], "at_the_core": "none found", "binding_eV_with_the_Fermi_level_at_the_window's_ends": [0.89, 0.89]}}, "by_place": {"about": "r²SCAN's binding at each unlike place that it relaxed, with the charge +1 there and in the perfect crystal. It leaves out 2 where the defect didn't hold that charge or the other dislocation changed, which may be lower.", "columns": ["x from the core's middle (Å)", "y", "the clean site's volume (% over the crystal's)", "nearest atoms", "binding (eV)"], "rows": [[1.4, 1.5, 3.1, "5 O at 2.15–2.22 Å", 0.9], [-0.2, 2.5, 6.0, "4 O at 2.10–2.12 Å", 0.38], [-0.2, 0.0, 4.4, "5 O at 2.08–2.30 Å", 0.04], [13.5, 3.1, 0.4, "4 O at 2.06–2.08 Å", 0.04, "between the dislocations"]]}, "structures_in_r²SCAN": {"about": "Of the main states. Atoms are given in Å from the guest, with z along the line, and at the core y normal to {1-100}. The crystal's nearest neighbours are 1.97 Å apart. A Löwdin charge depends on its basis, and suits only a comparison of the two places.", "clean_core": {"period_ang": 5.21, "in_5.21_ang_of_line": {"rings_of_3_4_5_or_7_atoms": {}, "atoms_without_their_four_usual_neighbours": {"O bonded to 3 Zn": 1, "Zn bonded to 3 O": 1}}, "shortest_and_longest_bonds_ang": {"Zn–O": [1.86, 2.1]}, "least_and_greatest_bond_angle_deg": [86, 135]}, "at_the_core": {"ang_from_the_core's_middle": 2.1, "side": "away from the extra half-plane (stretched)", "clean_site's_Voronoi_volume_percent_over_the_crystal's": 3.1, "clean_site's_neighbours": {"O": 4}, "electron's_potential_energy_at_the_clean_site_over_the_far_atoms'_eV": -0.17, "nearest_atoms": "5 O at 2.15–2.22 Å", "ang_off_its_site": 0.17, "host_atoms_that_moved_over_0.3_bonds": 0, "Lowdin_charge_e": 0.98, "moment_added_to_the_cell_muB": 0.0, "charge_correction_eV": 0.06, "atoms": ["In 0.00 0.00 0.00", "O 0.10 0.07 2.15", "O 1.27 -1.66 -0.56", "O -1.78 1.11 -0.50", "O 1.79 1.13 -0.51", "O -1.38 -1.65 -0.52", "Zn -0.04 -2.99 0.08", "O 0.02 0.00 -3.00", "Zn 1.27 -1.68 -2.51", "Zn -1.80 1.09 -2.53", "Zn 1.82 1.14 -2.53", "Zn -1.40 -1.79 -2.45", "Zn 1.23 -1.65 2.76", "Zn -1.77 1.07 2.78", "Zn -1.73 3.01 0.12", "Zn 1.75 3.04 0.11", "Zn 1.83 1.16 2.78"]}, "in_the_perfect_crystal": {"nearest_atoms": "4 O at 2.06–2.07 Å", "ang_off_its_site": 0.01, "host_atoms_that_moved_over_0.3_bonds": 0, "Lowdin_charge_e": 0.97, "moment_added_to_the_cell_muB": 0.0, "charge_correction_eV": 0.05, "atoms": ["In 0.00 0.00 0.00", "O -1.69 -0.98 -0.63", "O 1.70 -0.98 -0.63", "O 0.00 1.96 -0.63", "O 0.00 0.00 2.07", "O 0.00 0.00 -3.13", "Zn 1.67 -0.96 -2.65", "Zn -1.67 -0.96 -2.65", "Zn 0.00 1.92 -2.65", "Zn -1.66 -0.96 2.69", "Zn 1.66 -0.96 2.69", "Zn 0.00 1.92 2.69", "Zn -1.66 2.87 0.03", "Zn -3.32 0.01 0.03", "Zn 1.65 -2.88 0.03", "Zn 3.32 0.01 0.03", "Zn 1.67 2.87 0.03", "Zn -1.65 -2.88 0.03"]}}, "run_times": ["r²SCAN relaxation of the host alone in the dipole's cell, with a search for lower electronic states, in our DFT code (680 atoms): 58 s on one H100.", "a search of a defect's sites and shapes, with the learned potential PET-MAD, 2 runs (672 to 680 atoms): 193 to 235 s each on 16 vCPUs (Intel Xeon).", "r²SCAN relaxation of the defect in the dipole's cell, with a search for lower electronic states, in our DFT code, 12 runs (680 atoms): 40 to 94 s each on one H100.", "relaxations with a learned potential, and not DFT, 6 runs (672 to 680 atoms): 8 to 18 s each on one shared H100.", "r²SCAN relaxation of the host after the guest has left, in the dipole's cell, with a search for lower electronic states, in our DFT code (680 atoms): 43 s on one H100.", "HSE06 single point of the defect in the dipole's cell, with a search for lower electronic states, in our DFT code (680 atoms): 88 s on one H100.", "HSE06 single point of the host alone in the dipole's cell, with a search for lower electronic states, in our DFT code (680 atoms): 89 s on one H100.", "r²SCAN relaxation of carriers that the clean core traps, in the dipole's cell, with a search for lower electronic states, in our DFT code, 9 runs (680 atoms): 41 to 124 s each on one H100.", "dielectric-dependent r²SCAN hybrid single point of the defect in the dipole's cell, with a search for lower electronic states, in our DFT code (680 atoms): 113 s on one H100.", "dielectric-dependent r²SCAN hybrid single point of the host alone in the dipole's cell, with a search for lower electronic states, in our DFT code (680 atoms): 114 s on one H100.", "r²SCAN relaxation of the host alone in the perfect supercell, with a search for lower electronic states, in our DFT code (672 atoms): 620 s on 32 vCPUs (AMD EPYC).", "r²SCAN relaxation of the defect in the perfect supercell, with a search for lower electronic states, in our DFT code, 3 runs (672 atoms): 657 to 787 s each on 32 vCPUs (AMD EPYC).", "HSE06 single point of the defect in the perfect supercell, with a search for lower electronic states, in our DFT code (672 atoms): 87 s on one H100.", "HSE06 single point of the host alone in the perfect supercell, with a search for lower electronic states, in our DFT code (672 atoms): 86 s on one H200.", "dielectric-dependent r²SCAN hybrid single point of the defect in the perfect supercell, with a search for lower electronic states, in our DFT code (672 atoms): 101 s on one H200.", "dielectric-dependent r²SCAN hybrid single point of the host alone in the perfect supercell, with a search for lower electronic states, in our DFT code (672 atoms): 106 s on one H200."]}